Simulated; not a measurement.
{"formula": "La8GaAl7O24", "space_group": "Pm-3m", "property": "relaxed structure and formation energy", "method": {"name": "r²SCAN", "program": "dft", "known_error": "On oxides and halides in our tests, it missed measured formation enthalpies by 0.07 eV per atom and volumes by 1% on average. Its competing phases and elements may have used any of our builds. Put on one zero, their energies agreed within 0.13 meV per atom in nine of ten, but about one magnetic run in fifty ended in another state."}, "notes": ["A learned potential took the relaxation's first steps, and DFT finished it. No distortion of lower symmetry was looked for, except any that an order of spins or orbitals brings, so the crystal may be unstable against one.", "The hull is built from a list of measured and predicted phases of these elements, in the same method. Most of those were relaxed by a learned potential and then loosely by DFT, which in a few left the potential's cell as it was.", "A label such as Al1 counts that element's sites, in the structure's order.", "Our list of phases has no other structure of this formula, so none was compared.", "The relaxed crystal is itself among the listed phases, one from the Materials Project.", "The gap in r²SCAN is typically 20 to 30% too narrow, by our tests."], "caution": "Some of these results are doubtful; see the notes after them.", "values": {"formation_energy_eV_per_atom": -3.528, "energy_above_hull_meV_per_atom": 8, "cohesive_energy_eV_per_atom": 6.72, "band_gap_eV": 4.0, "density_g_per_cm3": 6.64, "volume_Å3_per_atom": 10.96, "magnetic_order": "none", "dimensions_of_bonding": 3, "is_polar": false, "nearest_neighbours_Å": {"Al–O": 1.86, "Ga–O": 1.94, "La–O": 2.68}, "neighbours": {"La": "12 O (3 at 2.68 and 9 at 2.69 Å) [LaO₁₂ cuboctahedron]", "Ga": "6 O at 1.94 Å [GaO₆ octahedron]", "Al1, Al2 and Al3": "6 O at 1.86 to 1.90 Å [AlO₆ octahedron]", "O1": "1 Al at 1.86 Å, 1 Ga at 1.94 Å (Al–O–Ga 180°) and 4 La at 2.69 Å", "O2 and O3": "2 Al at 1.89 to 1.90 Å (180° apart) and 4 La at 2.68 to 2.69 Å"}, "shortest_distances_of_other_pairs_Å": {"La–Al": 3.28, "La–Ga": 3.3, "La–La": 3.79, "Ga–Al": 3.8, "Al–Al": 3.8}, "lowest_mixture_of_other_formulas": [{"formula": "LaAlO3", "space_group": "R-3c", "share_of_atoms": 0.875, "formation_energy_eV_per_atom": -3.617, "structure_is_from": "the Materials Project"}, {"formula": "LaGaO3", "space_group": "Pnma", "share_of_atoms": 0.125, "formation_energy_eV_per_atom": -2.966, "structure_is_from": "the Materials Project"}], "energy_above_that_mixture_meV_per_atom": 8}, "structure": {"cell": {"a": 7.597}, "sites": [["La", "8g", 0.2506, 0.2506, 0.2506], ["Ga", "1a", 0, 0, 0], ["Al", "1b", 0.5, 0.5, 0.5], ["Al", "3c", 0, 0.5, 0.5], ["Al", "3d", 0.5, 0, 0], ["O", "6e", 0.2553, 0, 0], ["O", "6f", 0.2504, 0.5, 0.5], ["O", "12h", 0.2507, 0.5, 0]], "relaxed_in": "r²SCAN", "before_relaxation": {"source": "a calculated one from the Materials Project", "space_group": "Pm-3m", "cell": {"a": 7.652}, "sites": [["La", "8g", 0.2503, 0.2503, 0.2503], ["Ga", "1a", 0, 0, 0], ["Al", "1b", 0.5, 0.5, 0.5], ["Al", "3c", 0, 0.5, 0.5], ["Al", "3d", 0.5, 0, 0], ["O", "6e", 0.2557, 0, 0], ["O", "6f", 0.2501, 0.5, 0.5], ["O", "12h", 0.2504, 0.5, 0]]}}, "notes_on_the_results": {"notes": ["Through its 12 O, La shares faces with 6 La, 1 Ga and 7 Al, and corners with 12 La. Through its 6 O, Ga shares faces with 8 La, and corners with 6 Al. Through their 6 O, Al1 and Al2 each share faces with 8 La, and corners with 6 Al (Al–O–Al 180°). Through its 6 O, Al3 shares faces with 8 La, and corners with 2 Ga and 4 Al (Al–O–Al 180°).", "The formation energy is relative to double hcp La, α-Ga, fcc Al and O₂ molecules.", "No moments survive from a start with parallel spins.", "Whether the band gap is direct is left open, since the calculated cell is nearly 8 copies of a smaller one, whose bands it folds together."]}, "run_times": {"relaxation_and_ground_state": ["The learned potential PET-MAD, first guess at the structure, which DFT may not use (40 atoms): 15 s on 4 vCPUs (Intel Xeon).", "r²SCAN single point, 2 runs (40 atoms): 5 s (3×3×3 k-mesh, spin-polarised) and 9 s (5×5×5 k-mesh) on 16 vCPUs (AMD EPYC).", "r²SCAN relaxation (40 atoms, 3×3×3 k-mesh, 6 steps): 4 s on one H100 GPU.", "r²SCAN single point with band energies (40 atoms, 3×3×3 k-mesh, bands at 14 k-points): 11 s on 16 vCPUs (AMD EPYC).", "r²SCAN single point with band energies (40 atoms, 3×3×3 k-mesh, bands at 2 k-points): 16 s on 4 vCPUs (Intel Xeon).", "Together these used 8.7 vCPU-minutes and 4 s of an H100."]}}